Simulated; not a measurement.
{"formula": "Ba5AuI5", "space_group": "C2/m", "property": "relaxed structure and formation energy", "method": {"name": "r²SCAN+rVV10", "program": "dft", "known_error": "On compounds with a large volume per atom in our tests, it missed measured formation enthalpies by 0.06 eV per atom and volumes by 1.7% on average. Its competing phases and elements may have used any of our builds. Put on one zero, their energies agreed within 0.13 meV per atom in nine of ten, but about one magnetic run in fifty ended in another state."}, "notes": ["A learned potential took the relaxation's first steps, and DFT finished it. No distortion of lower symmetry was looked for, except any that an order of spins or orbitals brings, so the crystal may be unstable against one.", "In our tests the cohesive energies of 22 transition metals missed by 0.4 eV per atom on average, and a compound carries its elements' errors in proportion.", "The states at the Fermi level are averaged over about 0.1 eV.", "A label such as Ba1 counts that element's sites, in the structure's order.", "The formation energy is relative to bcc Ba, fcc Au and solid I₂.", "Our list of phases has no other structure of this formula, so none was compared.", "Without a U, r²SCAN+rVV10 can turn an insulating oxide or halide with moments into a metal.", "r²SCAN+rVV10 can give a metal moments that are too large, or that the real one lacks, and can choose the wrong order."], "values": {"formation_energy_eV_per_atom": -1.551, "energy_above_hull_meV_per_atom": 33, "cohesive_energy_eV_per_atom": 3.57, "band_gap_eV": 0.0, "states_at_fermi_level_per_eV_per_atom": 0.61, "unenhanced_sommerfeld_coefficient_mJ_per_K2_per_mol_of_atoms": 1.44, "density_g_per_cm3": 5.08, "volume_Å3_per_atom": 45.12, "magnetic_order": "antiferromagnetic", "kind_of_order_is_decided_in_this_method": true, "net_moment_μB_per_formula_unit": 0.0, "formation_energy_with_spin_orbit_eV_per_atom": -1.542, "band_gap_with_spin_orbit_eV": 0.0, "states_at_fermi_level_with_spin_orbit_per_eV_per_atom": 0.63, "dimensions_of_bonding": 3, "is_polar": false, "nearest_neighbours_Å": {"Ba–Au": 3.17, "Ba–I": 3.46}, "neighbours": {"Ba1": "2 Au at 3.46 Å and 4 I (2 at 3.53 and 2 at 3.58 Å)", "Ba2 and Ba3": "1 Au at 3.17 to 3.24 Å and 5 I at 3.46 to 3.64 Å", "Au": "6 Ba (2 at 3.17, 2 at 3.24 and 2 at 3.46 Å) [octahedron]", "I1": "4 Ba (2 at 3.46 and 2 at 3.51 Å)", "I2": "5 Ba at 3.49 to 3.60 Å", "I3": "5 Ba at 3.49 to 3.64 Å"}, "lowest_mixture_of_other_formulas": [{"formula": "Ba6AuI5", "space_group": "C2/m", "share_of_atoms": 0.545, "formation_energy_eV_per_atom": -1.453, "structure_is_from": "Alexandria"}, {"formula": "BaI2", "space_group": "Pnma", "share_of_atoms": 0.273, "formation_energy_eV_per_atom": -2.096, "structure_is_from": "the Materials Project"}, {"formula": "Ba2AuI", "space_group": "R-3m", "share_of_atoms": 0.182, "formation_energy_eV_per_atom": -1.208, "structure_is_from": "OQMD"}], "energy_above_that_mixture_meV_per_atom": 33}, "structure": {"cell": {"a": 15.401, "b": 6.925, "c": 9.873, "beta": 109.48}, "sites": [["Ba", "2a", 0, 0, 0], ["Ba", "4i", 0.3478, 0, 0.6907], ["Ba", "4i", 0.3419, 0, 0.1489], ["Au", "2b", 0, 0.5, 0], ["I", "2d", 0, 0.5, 0.5], ["I", "4i", 0.1575, 0, 0.8093], ["I", "4i", 0.1787, 0, 0.3434]], "relaxed_in": "r²SCAN+rVV10", "before_relaxation": {"source": "a calculated one from the Alexandria database", "space_group": "C2/m", "cell": {"a": 16.29, "b": 7.029, "c": 10.029, "beta": 108.91}, "sites": [["Ba", "2a", 0, 0, 0], ["Ba", "4i", 0.3513, 0, 0.6942], ["Ba", "4i", 0.3552, 0, 0.1533], ["Au", "2b", 0, 0.5, 0], ["I", "2d", 0, 0.5, 0.5], ["I", "4i", 0.1727, 0, 0.834], ["I", "4i", 0.1923, 0, 0.3352]]}}, "notes_on_the_results": {"notes": ["The values with spin–orbit coupling rest on a further run, with no atom moved and the spins started along c. All the others leave it out. The coupling's change in the states at the Fermi level is only rough, above all near a band's edge, since its tetrahedra aren't corrected for the bands' curvature.", "The hull is built from a list of measured and predicted phases of these elements, in the same method. Most of those were relaxed by a learned potential and then loosely by DFT, which in a few left the potential's cell as it was. Unlike the crystal, the competing phases and elements weren't searched for opposed orders of spins that no one atom holds, which could lower some of them.", "Through its 4 I, Ba1 shares edges with 2 Ba, and corners with 12 Ba (Ba–I–Ba 83 to 177°). Through its 5 I, Ba2 shares edges with 5 Ba, and corners with 9 Ba (Ba–I–Ba 80 to 180°). Through its 5 I, Ba3 shares edges with 6 Ba, and corners with 7 Ba (Ba–I–Ba 80 to 180°). That count leaves out Au.", "Each spin is spread over several atoms or lies between them. The spin density's absolute value adds up to 2.51 μB per formula unit, and the moments within atomic spheres, without their signs, to 0.51. The state that counts as parallel spins has a net moment of 2.60 μB per formula unit."]}, "run_times": {"relaxation_and_ground_state": ["The learned potential PET-MAD, first guess at the structure, which DFT may not use (11 atoms): 14 s on 4 vCPUs (AMD EPYC).", "r²SCAN+rVV10 single point, 10 runs (spin-polarised): from 5 s to 27 s (both of those: 11 atoms, 36 k-points, light settings) on 16 vCPUs, summing to 1.7 min.", "r²SCAN+rVV10 single point (11 atoms, 36 k-points, light settings): 15 s on 4 vCPUs (Intel Xeon).", "r²SCAN+rVV10 relaxation, 4 runs (11 atoms): from 12 s (200 k-points, 2 steps) to 48 s (72 k-points, spin-polarised, 8 steps) on 16 vCPUs, summing to 2.1 min.", "r²SCAN+rVV10 single point, 25 runs (spin-polarised, light settings): from 17 s (11 atoms, 36 k-points) to 6.2 min (22 atoms, 24 k-points) on 4 vCPUs (Intel Xeon), summing to 35 min.", "r²SCAN+rVV10 single point, 6 runs (22 atoms, spin-polarised): from 44 s (98 k-points) to 4.0 min (120 k-points) on 16 vCPUs (Intel Xeon), summing to 12 min.", "r²SCAN+rVV10 relaxation, 2 runs (22 atoms, spin-polarised): 1.8 min (45 k-points, 6 steps) and 3.3 min (120 k-points, 2 steps) on 16 vCPUs (Intel Xeon).", "r²SCAN+rVV10 single point with band energies (22 atoms, 120 k-points, bands at 154 k-points, spin-polarised): 5.8 min on 16 vCPUs (Intel Xeon).", "r²SCAN+rVV10 single point with density of states (22 atoms, 24 k-points, 192-point k-mesh for the density of states, spin-polarised): 1.9 min on 16 vCPUs (Intel Xeon).", "r²SCAN+rVV10+SOC single point with density of states (22 atoms, 24 k-points, 192-point k-mesh for the density of states): 67 min on 16 vCPUs (Intel Xeon).", "Together these used 28 vCPU-hours."]}}